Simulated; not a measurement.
{"formula": "Pt3V2Se8", "space_group": "Pbam", "property": "band gap under pressure", "method": {"name": "r²SCAN, from cells of slightly less and more volume with the shape and atoms relaxed, at 0 K", "program": "dft", "known_error": "In our tests of r²SCAN on nine mostly stiff crystals without moments, the gap's dE/d ln V was on average 1.0 eV from the measured one and its dE/dP 7 meV per GPa, though a soft crystal's error per GPa can be many times that."}, "notes": ["The slopes leave out spin–orbit coupling, which can change them."], "caution": "Some of these results are doubtful; see the notes after them.", "structure": {"cell": {"a": 10.767, "b": 14.961, "c": 3.55}, "sites": [["Pt", "2a", 0, 0, 0], ["Pt", "4g", 0.135, 0.276, 0], ["V", "4h", 0.2056, 0.8726, 0.5], ["Se", "4g", 0.0408, 0.8407, 0], ["Se", "4g", 0.2262, 0.994, 0], ["Se", "4h", 0.0652, 0.3777, 0.5], ["Se", "4h", 0.2376, 0.709, 0.5]], "relaxed_in": "r²SCAN", "starting_structure": "a guess, made by putting other elements into another crystal's structure, and relaxing or resizing it with learned potentials"}, "values": {"gap_slope_with_pressure_meV_per_GPa": -27.3, "gap_slope_with_log_volume_eV": 0.87, "least_direct_gap_slope_with_log_volume_eV": 1.13, "hydrostatic_bulk_modulus_GPa": 32.0}, "ground_state": {"method": "r²SCAN", "program": "dft", "energy_above_hull_meV_per_atom": 56, "band_gap_eV": 0.46, "band_gap_with_spin_orbit_eV": 0.46, "magnetic_order": "none"}, "notes_on_the_results": {"notes": ["With 2% less and more volume (steps of 0.02 in ln V), and the shape and atoms relaxed, the pressure changes by +0.69 and −0.59 GPa, which is a bulk modulus of 32.0 GPa. Each 1% of volume changes a by 0.54%, b by 0.32% and c by 0.15%.", "The r²SCAN gap changes by −18 meV when squeezed and by +17 meV when stretched, so dE/d ln V is 0.87 eV and dE/dP is −27.3 meV per GPa.", "The least direct gap changes by −22 meV when squeezed and by +23 meV when stretched, so its dE/d ln V is 1.13 eV and its dE/dP is −35.5 meV per GPa.", "A slope of under 1 eV in the volume is within the method's error, so even its sign is unsure.", "The remaining notes are on the crystal's structure and ground state.", "In r²SCAN, a gap as narrow as this crystal's is often half the real one, or less."]}, "run_times": {"this_property": ["r²SCAN relaxation in a fixed cell, 6 runs (26 atoms, 72 k-points): from 22 s (3 steps) to 88 s (5 steps) on 16 vCPUs, summing to 5.9 min.", "r²SCAN single point with band energies, 3 runs (26 atoms, bands at 28 k-points): from 24 s (40 k-points) to 49 s (60 k-points) on 16 vCPUs (Intel Xeon), summing to 99 s.", "Together these used 2.0 vCPU-hours."]}}